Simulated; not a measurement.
{"formula": "RbCoIrS3", "space_group": "P2_1/m", "property": "orbital make-up of the electronic states", "method": {"name": "r²SCAN, with Löwdin's projections of the states", "program": "our DFT code", "known_error": "In our tests on 61 crystals, our DFT code and VASP agreed within 0.05 eV on a centre and 1 point on a share nine times in ten, but another choice of orbitals often changes a share by 10 to 60% of itself, and typically moves a centre by 0.1 eV, or by 0.3 for an early metal's d and 0.7 for a metal's p."}, "notes": ["Our DFT code projects the states on free atoms' orbitals, made orthogonal by Löwdin's method, and our own script averages over energy, so counts and shares are approximate.", "A shell's centre is the mean energy of the middle 80% of its filled states, over all its element's atoms, and its marks are the means around their 10% and 90% points. Its count includes its share of the bonds, so a formally empty shell has one too.", "Energies are from the valence-band top, and states are counted down to −12 eV, or −17 for Rb 4p and S 3p. A shell may have gaps between its marks, so its centre is a mean and needn't be a level. Weight in a distant band can pull a mark far out, and the centre too.", "The shares of the highest filled and the lowest empty state are means over any states that are degenerate with them. Those within 0.3 eV can differ, since a flatter band nearby can outweigh that state.", "The rest of the states lies in shells that aren't named, such as most elements' outer s, or in no orbital, as between the atoms. Most metals' empty p shells aren't projected on, so their neighbours' counts and shares take in part of that weight.", "These states are calculated without spin–orbit coupling, which would split Ir 5d and Rb 4p.", "The remaining notes are on the crystal's structure and ground state.", "r²SCAN's large moments can open a gap in a chalcogenide or pnictide of Fe, Co or Ni that is really a metal, as FeSe is, though a real gap may also be over twice as wide.", "r²SCAN can choose the wrong magnetic order, or give one to a crystal that really has none."], "caution": "The crystal's structure or ground state is in some doubt; see the notes after the results.", "values": {"filled_shells": {"Rb 4p": {"electrons_per_atom": 6.0, "centre_eV": -11.64, "lower_mark_eV": -12.0, "upper_mark_eV": -11.5}, "Co 3d": {"electrons_per_atom": 7.6, "centre_eV": -2.71, "lower_mark_eV": -5.0, "upper_mark_eV": -0.6}, "Ir 5d": {"electrons_per_atom": 7.6, "centre_eV": -3.07, "lower_mark_eV": -5.9, "upper_mark_eV": -0.8}, "S 3p": {"electrons_per_atom": 4.7, "centre_eV": -3.96, "lower_mark_eV": -6.2, "upper_mark_eV": -1.0}}, "shares_within_0.3_eV_of_the_valence_band_top_percent": {"S 3p": 38, "Co 3d": 38, "Ir 5d": 19, "the rest": 5}, "shares_within_0.3_eV_of_the_conduction_band_bottom_percent": {"Co 3d": 70, "S 3p": 17, "Ir 5d": 9, "the rest": 4}, "shares_of_the_highest_filled_state_percent": {"S 3p": 43, "Co 3d": 30, "Ir 5d": 24, "the rest": 3}, "shares_of_the_lowest_empty_state_percent": {"Co 3d": 70, "S 3p": 14, "Ir 5d": 10, "the rest": 6}}, "structure": {"cell": {"a": 8.271, "b": 3.659, "c": 9.37, "beta": 115.45}, "sites": [["Rb", "2e", 0.2399, 0.25, 0.2581], ["Co", "2e", 0.0854, 0.25, 0.6017], ["Ir", "2e", 0.6739, 0.25, 0.1537], ["S", "2e", 0.1341, 0.25, 0.8553], ["S", "2e", 0.523, 0.25, 0.8743], ["S", "2e", 0.7761, 0.25, 0.4417]], "relaxed_in": "r²SCAN", "starting_structure": "a calculated one from the Alexandria database"}, "ground_state": {"method": "r²SCAN", "program": "our DFT code", "energy_above_hull_meV_per_atom": 20, "magnetic_order": "antiferromagnetic"}, "notes_on_the_results": {"notes": ["The highest energy at which Rb 4p holds most of the states is −11.34 eV, and the next band begins 4.20 eV above that.", "The remaining notes are on the crystal's structure and ground state.", "In its magnetic order, a distortion strains the crystal by up to 0.9% and shifts atoms by up to 0.07 Å, which is averaged out in the structure that is given."]}, "run_times": {"this_property": ["Our DFT code, r²SCAN single point with density of states (24 atoms, 4×4×4 k-mesh, 448-point k-mesh for the density of states, spin-polarised): 16 min on 16 vCPUs (Intel Xeon)."]}}